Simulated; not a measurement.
{"formula": "AgCd2InS4", "space_group": "I-42m", "property": "point defect", "of": {"defect": "Cd on In's site"}, "method": {"name": "r²SCAN+rVV10 supercell at one k-point, searched from several starting structures in PBEsol, corrected for its size, and set against HSE06's band edges", "program": "VASP 6.6.1, with our DFT code for the band edges and the permittivity, and pydefect 0.10.1 for the correction", "known_error": "This sort of defect wasn't checked systematically, but donors' levels deeper than 0.1 eV were 0.4 eV from measured ones on average, and anion vacancies' 0.6 eV; formation energies were 0.5 eV off for Schottky and Frenkel pairs, nearly all in halides, and a like calculation of neutral oxygen vacancies was 0.8 eV off."}, "notes": ["Charges from +3 to −1 were calculated, in a supercell of 48 atoms whose images lie 10.9 Å apart. There, at one mean-value k-point, away from Γ, VASP relaxed 13 defect structures with PBEsol, and then, with r²SCAN+rVV10, the best at each charge that the defect held. A relaxation stops, often at its first step in the second functional, once it is predicted to gain under 4 meV more in the first or 8 meV in the second, and that gain is counted. One that runs out of steps may have up to 50 meV left. The size correction (after Kumagai and Oba) uses a static permittivity of 9.1 to 9.3 by axis.", "The remaining notes are on the crystal's structure and ground state.", "r²SCAN+rVV10 puts Cu's and Ag's filled d levels too high, so such a compound's gap is typically 0.6 to 1.1 eV too narrow, and can close."], "caution": "Some of these results are doubtful; see the notes after them.", "values": {"host_band_gap_eV": 1.76, "stable_charges": [0, -1], "transition_levels": [{"charges": "0/-1", "above_valence_band_eV": 0.12, "below_conduction_band_eV": 1.64, "kind": "probably a shallow acceptor"}], "formation_energy_with_fermi_level_at_valence_band_top_eV": {"+1": 1.73, "0": 1.37, "-1": 1.5}, "formation_energy_with_fermi_level_in_mid_gap_eV": 0.62, "growth_for_these_energies": {"favours_the_defect": "most", "chemical_potentials_from_elements_at_0_K_eV": {"Cd": -1.49, "In": -1.96}, "in_equilibrium_with": ["solid Ag₂S from the Materials Project", "solid CdS from the Materials Project", "solid AgS₂ (structure by analogy)"]}, "opposite_growth": {"chemical_potentials_from_elements_at_0_K_eV": {"Cd": -1.25, "In": -1.6}, "in_equilibrium_with": ["elemental Ag", "solid CdIn₂S₄ from the Materials Project"], "adds_to_formation_energy_eV": 0.12}, "unpaired_electrons": {"0": 1, "-1": 0}}, "structure": {"cell": {"a": 5.864, "c": 11.463}, "sites": [["Ag", "2a", 0, 0, 0], ["Cd", "4d", 0, 0.5, 0.25], ["In", "2b", 0, 0, 0.5], ["S", "8i", 0.2444, 0.2444, 0.377]], "relaxed_in": "r²SCAN+rVV10", "starting_structure": "a calculated one from the Alexandria database"}, "ground_state": {"method": "r²SCAN+rVV10", "program": "our DFT code", "energy_above_hull_meV_per_atom": 5, "magnetic_order": "none"}, "notes_on_the_results": {"notes": ["Aligned by the mean electrostatic potential, HSE06's valence-band top lies 0.43 eV below r²SCAN+rVV10's, and its conduction-band bottom 0.25 eV above r²SCAN+rVV10's, whose gap is 1.07 eV with the supercell's settings. Unless it is said below, a deep level stays put while those edges move, so its depth changes by that edge's shift.", "No positive state was found to be stable in the gap (though the crossing (+1/0) lies only 0.35 eV inside the valence band). At a charge of 0 the hole has a wide orbital made of the band's own states, so that hole's energy is counted from the valence-band top, and moves with it from r²SCAN to HSE06.", "At a charge of −1, it has 4 S at 2.53 Å, where In had 4 S at 2.47 Å. At a charge of 0, with one unpaired electron and 43% of the atoms' spin on four S and two Ag, it has 4 S at 2.53 Å, where In had 4 S at 2.47 Å.", "At a charge of +1 it or the atoms near it can rearrange, but the best such structure that was found misses being stable by 0.35 eV where it comes nearest: it has 4 S at 2.42 to 2.69 Å, where In had 4 S at 2.47 Å, and lies 0.7 Å off the site, and 2 S atoms have moved 0.9 to 1.1 Å off their sites.", "These energies put the crystal 5 meV per atom above its competing phases of other formulas, which is within the functional's error, so it is taken as level with them, which narrows the chemical potentials' range or fixes them.", "With the Fermi level less than 0.26 eV below the conduction-band bottom its energy is below zero, so it would form until it had pushed the Fermi level back.", "The level (0/−1) is probably shallow, since nearly all of its depth is the correction for the cell's size. Only the nearest neighbours are listed, so longer bonds may be left out."]}, "run_times": {"this_property": ["Our DFT code, r²SCAN single point, 2 runs (8 atoms): 9 s (75 k-points) and 10 s (200 k-points) on 4 vCPUs (AMD EPYC).", "Our DFT code, r²SCAN single point with band energies, 3 runs (8 atoms): from 7 s (75 k-points, bands at 3 k-points) to 15 s (75 k-points, bands at 49 k-points) on 4 vCPUs (AMD EPYC), summing to 32 s.", "Our DFT code, HSE06 single point (8 atoms, 75 k-points): 25 s on 16 vCPUs (AMD EPYC).", "Our DFT code, r²SCAN DFPT Γ-point phonons, permittivity and Born charges with their ground state (8 atoms, 147 k-points, 8×8×8 k-mesh for the density and further k-points of its own for the field's response): 71 s on 16 vCPUs (AMD EPYC).", "pydefect, finite-size charge corrections, 12 runs: 2 to 3 s each on 4 vCPUs, summing to 33 s.", "Its runs, timed or not, include those on the perfect crystal, and any on an element, but not those behind its hull of competing phases."]}}